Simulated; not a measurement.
{"formula": "LiMnVF6", "space_group": "P4_2nm", "property": "surface energy and band edges", "of": {"face": "(1 0 0)", "termination": "3 F, with LiMnV at 0.94 Å beneath it as cut"}, "method": {"name": "r²SCAN+U (U = 1.7 eV on Mn and 1 eV on V) on a slab, with HSE06 for the band edges that are marked so", "program": "dft", "known_error": "Magnets with a gap are untested, and on ten faces of other crystals ionisation energies were on average 0.8 eV too low in r²SCAN and 0.4 eV off in HSE06, and up to 1.7 and 1.1 too low. No slab in those tests had a U."}, "notes": ["The slab was started in the crystal's magnetic order, and no other was tried at the face.", "The band edges are the crystal's own, and leave out the face's states in the gap.", "The moments are sizes, for each element's outermost atoms, however deep those lie. Each is within a sphere whose radius is about 0.4 of its atom's shortest bond, so a change in that bond at the face changes the value by that alone.", "The cut breaks 4.5 Li–F (2.03 Å), 4.5 Mn–F (2.08 Å) and 4.5 V–F (1.93 Å) bonds per nm², for the two new faces together.", "The slab is bare and stoichiometric. A learned potential (PET-OMat) chose its cut and starting positions, from which r²SCAN+U relaxed it, with its middle held. A reconstruction may have been missed.", "The remaining notes are on the crystal's structure and ground state.", "A real form can lie above another if it is made at high pressure or temperature. DFT can also misrank two forms, as r²SCAN puts rutile above anatase, and hcp Co above bcc.", "In our tests on five chlorides and bromides, the gap in r²SCAN with a U was up to 1.5 eV too narrow. We have tested no fluoride, whose gap may be several eV too narrow.", "r²SCAN+U can choose the wrong magnetic order, or give one to a crystal that really has none."], "caution": "Some of these results are doubtful; see the notes after them.", "structure": {"cell": {"a": 4.722, "c": 9.406}, "sites": [["Li", "2a", 0, 0, 0], ["Mn", "2a", 0, 0, 0.3339], ["V", "2a", 0, 0, 0.6676], ["F", "4c", 0.1885, 0.1885, 0.8272], ["F", "4c", 0.1965, 0.1965, 0.5128], ["F", "4c", 0.2107, 0.2107, 0.1648]], "relaxed_in": "r²SCAN+U (U = 1.7 eV on Mn and 1 eV on V)", "starting_structure": "a measured one from the Crystallography Open Database", "slab": {"atoms": 90, "thickness_A": 23.6, "surface_cell": {"a": 4.72, "b": 9.41, "gamma": 90.0}}}, "values": {"surface_energy_J_per_m2": 0.75, "ionisation_energy_eV": 6.63, "electron_affinity_eV": 4.76, "ionisation_energy_hse06_eV": 7.61, "electron_affinity_hse06_eV": 4.02, "gap_at_face_eV": 1.77, "filled_surface_states_above_valence_top_eV": 0.1, "tensile_surface_stress_averaged_over_directions_N_per_m": 0.1, "outer_atoms_move_out_from_slab_middle_A": {"F": {"least": -0.02, "greatest": 0.17}}, "moment_within_spheres_of_topmost_atoms_μB": {"Mn": 4.05, "V": 1.48}, "their_moment_within_spheres_in_the_crystal_μB": {"Mn": 4.23, "V": 1.53}}, "ground_state": {"method": "r²SCAN+U", "program": "dft", "energy_above_hull_meV_per_atom": 8, "magnetic_order": "antiferromagnetic"}, "notes_on_the_results": {"notes": ["Those differ slightly, which adds to the error of any difference between the runs, and can by itself fail a check.", "Relaxing moves Li atoms by up to 1.2 Å, so the values are of a face that has rearranged, and may no longer end as it was cut.", "In HSE06 the crystal and the slab may have their open shells in different states, so its band edges are less sure.", "In the slab's middle, the orbitals that have a U started from the crystal's own filling. Near its faces they went on from a thinner slab's, which had started from that too. The free atoms were slightly shaken. Some or all of the outer V ions ended in another filling than the crystal's. The outer ions' other fillings weren't searched, and one may lie lower.", "The remaining notes are on the crystal's structure and ground state.", "The crystal lies 8 meV per atom above another structure of this formula, a measured one (COD 4030184) in space group P321."]}, "run_times": {"this_property": ["The learned potential PET-OMat, first guess at the structure, which DFT may not use (18 atoms): 11 s on 4 vCPUs (AMD EPYC).", "The learned potential PET-OMat, screening and relaxations of candidate slabs, 5 runs: from 41 s (at most 96 atoms, 1 face) to 4.6 min (at most 96 atoms, 12 faces) on 16 vCPUs, summing to 9.5 min.", "r²SCAN+U relaxation in a fixed cell, 6 runs (spin-polarised): from 21 s (18 atoms, 72 k-points, 5 steps) to 19 min (108 atoms, 6 k-points, cell with vacuum, 11 steps) on 16 vCPUs, summing to 29 min.", "r²SCAN+U single point, 4 runs (18 atoms, spin-polarised): from 33 s (75 k-points) to 61 s (90 k-points) on 4 vCPUs (Intel Xeon), summing to 3.2 min.", "r²SCAN+U single point, 13 runs (spin-polarised): from 14 s (54 atoms, 6 k-points, cell with vacuum) to 64 min (90 atoms, 72 k-points, cell with vacuum) on 16 vCPUs, summing to 2.3 h.", "r²SCAN+U single point with band energies, 2 runs (15 k-points, spin-polarised, cell with vacuum): 5.9 min (90 atoms, bands at 22 k-points) and 7.4 min (108 atoms, bands at 17 k-points) on 16 vCPUs (Intel Xeon).", "r²SCAN+U single point with band energies (18 atoms, 75 k-points, bands at 1 k-point, spin-polarised): 39 s on 4 vCPUs (Intel Xeon).", "HSE06 single point with band energies (18 atoms, 75 k-points, bands at 3 k-points, spin-polarised): 63 s on 16 vCPUs (Intel Xeon).", "HSE06 single point, with its SCF unconverged, 2 runs (72 atoms, 6 k-points, spin-polarised, cell with vacuum): 16 to 30 min each on 32 vCPUs (Intel Xeon).", "r²SCAN+U single point, with its SCF unconverged (54 atoms, 25 k-points, spin-polarised, cell with vacuum): 22 min on 16 vCPUs (Intel Xeon).", "r²SCAN+U single point, with its SCF unconverged (54 atoms, 25 k-points, spin-polarised, cell with vacuum): 3.5 h on 32 vCPUs (Intel Xeon).", "r²SCAN+U single point (54 atoms, 25 k-points, spin-polarised, cell with vacuum): 3.3 min on 16 vCPUs (AMD EPYC).", "r²SCAN+U single point (54 atoms, 144 k-points, spin-polarised, cell with vacuum): 84 min on 32 vCPUs (Intel Xeon).", "HSE06 single point (54 atoms, 6 k-points, spin-polarised, cell with vacuum): 93 min on 16 vCPUs (Intel Xeon).", "Together these used 266 vCPU-hours.", "These runs were for 5 cuts of its faces together."]}}